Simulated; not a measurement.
{"formula": "PbFe12O19", "space_group": "P6_3/mmc", "property": "relaxed structure and ground state", "method": {"name": "PBEsol", "program": "dft", "in_general": "The crystal is relaxed with density functional theory in a plane-wave PAW code, using PBEsol, a GGA functional, with spin. DFT starts from a learned potential's guess (PET-MAD or PET-OMat) where that lies near the starting structure, and from the starting structure too where the guess goes far. A few collinear magnetic orders are tried wherever a moment survives, and the relaxation keeps the starting symmetry unless such an order lowers it. All this is at 0 K, for perfectly ordered crystals, without zero-point energy, spin–orbit coupling, a Hubbard U or long-range dispersion forces.", "caveats": ["The ground state's runs didn't search the filling of the open d or f shell, so a state of lower energy, perhaps with a gap, may have been missed."]}, "caution": "Some of these results are doubtful; see the notes after them.", "structure": {"cell": {"a": 5.581, "c": 21.91}, "sites": [["Pb", "2c", "1/3", "2/3", 0.25], ["Fe", "2a", 0, 0, 0], ["Fe", "2b", 0, 0, 0.25], ["Fe", "4f", "1/3", "2/3", 0.5249], ["Fe", "4f", "1/3", "2/3", 0.6927], ["Fe", "12k", 0.1632, 0.3264, 0.1104], ["O", "4e", 0, 0, 0.1588], ["O", "4f", "1/3", "2/3", 0.0616], ["O", "6h", 0.8142, 0.6284, 0.25], ["O", "12k", 0.151, 0.302, 0.5557], ["O", "12k", 0.4961, 0.9922, 0.1525]], "relaxed_in": "PBEsol", "starting_structure": "a calculated one from the Materials Project", "before_relaxation": {"space_group": "P6_3/mmc", "cell": {"a": 5.966, "c": 23.222}, "sites": [["Pb", "2c", "1/3", "2/3", 0.25], ["Fe", "2a", 0, 0, 0], ["Fe", "2b", 0, 0, 0.25], ["Fe", "4f", "1/3", "2/3", 0.5269], ["Fe", "4f", "1/3", "2/3", 0.6909], ["Fe", "12k", 0.1678, 0.3356, 0.1085], ["O", "4e", 0, 0, 0.1522], ["O", "4f", "1/3", "2/3", 0.0562], ["O", "6h", 0.8174, 0.6348, 0.25], ["O", "12k", 0.1518, 0.3036, 0.5505], ["O", "12k", 0.4976, 0.9952, 0.1498]]}}, "values": {"volume_Å3_per_atom": 9.23, "density_g_per_cm3": 6.64, "formation_energy_eV_per_atom": -1.285, "band_gap_eV": 0.0, "magnetic_order": "ferrimagnetic", "net_spin_moment_μB_per_formula_unit": 17.99, "largest_atomic_spin_moment_μB": 3.07}, "notes_on_the_results": {"notes": ["Relaxed PbFe₁₂O₁₉: space group P6_3/mmc, 64 atoms in the primitive cell, 9.23 Å³ per atom, 6.64 g/cm³", "Neighbours: Pb has 12 O (6 at 2.65 and 6 at 2.80 Å) [PbO₁₂ anticuboctahedron]. Fe1, Fe4 and Fe5 have 6 O at 1.86 to 1.96 Å [FeO₆ octahedron, angles 81 to 100°]. Fe2 has 5 O (3 at 1.80 and 2 at 2.00 Å) [FeO₅ trigonal bipyramid]. Fe3 has 4 O (3 at 1.89 and 1 at 1.90 Å) [FeO₄ tetrahedron]. O1 and O2 have 4 Fe at 1.90 to 2.00 Å. O3 has 3 Fe (1 at 1.80 and 2 at 1.90 Å) and 2 Pb at 2.80 Å. O4 has 4 Fe (1 at 1.89, 1 at 1.90 and 2 at 1.94 Å). O5 has 3 Fe (2 at 1.86 and 1 at 1.87 Å) and 1 Pb at 2.65 Å. The shortest Fe–Fe distance is 2.51 Å and Pb–Fe 3.22 Å.", "Formation energy: −1.285 eV per atom, from fcc Pb (space group Fm-3m), hcp Fe (space group P6_3/mmc, antiferromagnetic in PBEsol, unlike the real metal; PBEsol puts this form 37 meV per atom lower than bcc Fe) and O₂ molecules.", "Magnetism: undecided, since the lowest states are too close to rank with confidence. One has opposed spins and no net moment, and the results here are for another, which is ferrimagnetic, with a net moment of 17.99 μB per formula unit (μ₀M = 0.710 T). Spins are parallel out to 3.40 Å, and opposed in all of the Fe2–Fe5 pairs at 3.44 Å and in all of the Fe2–Fe4 pairs at 3.46 Å. The moments within atomic spheres, whose radii are about 0.4 of each atom's shortest bond and so grow with it, are Pb 0.03, Fe1 0.94, Fe2 −1.13, Fe3 3.07, Fe4 1.03, Fe5 1.09, O1 0.04, O2 0.07, O4 0.10, O5 0.09 μB.", "This is the lowest state found from 103 collinear starts. On one structure close to the final one, rougher runs with fewer k-points give the states these energies in meV per Fe, by the share of pairs that are opposed: this order (none of Fe1–Fe5 at 2.89 Å, none of Fe1–Fe3 at 3.27 Å, none of Fe4–Fe5 at 3.32 Å, all of Fe2–Fe5 at 3.44 Å and all of Fe2–Fe4 at 3.46 Å), −30; half of Fe1–Fe5 at 2.89 Å, half of Fe1–Fe3 at 3.27 Å, 1/4 of Fe4–Fe5 at 3.32 Å, 3/4 of Fe2–Fe5 at 3.44 Å and all of Fe2–Fe4 at 3.46 Å, −26; none of Fe1–Fe5 at 2.89 Å, half of Fe1–Fe3 at 3.27 Å, none of Fe4–Fe5 at 3.32 Å, all of Fe2–Fe5 at 3.44 Å and all of Fe2–Fe4 at 3.46 Å, −26; parallel, 0. With each relaxed and with the full k-points, this state lies 12.2 meV per Fe below parallel spins. The list leaves out further states, from −22 up.", "The Fe ions lie on a symmetry axis with their d level partly filled. Uniform strains that split it led to no clearly lower state, but no run started from a Jahn–Teller distortion that alternates from ion to ion. So PBEsol could have missed a gap that needs such a distortion, or an order of the orbitals or charges.", "Band gap (PBEsol): none, so it is a metal. The density of states at the Fermi level, averaged over about 0.1 eV, is 0.68 per eV per atom. Its spin polarisation is 90%, in favour of the minority spin. It is a half-metal: the majority spin has a gap of 0.38 eV, with the Fermi level 0.05 eV above the gap's lower edge. But the average reaches an edge of that gap, so the polarisation isn't a half-metal's 100% in the other spin, and the crystal may only be near one."]}, "run_times": {"this_calculation": ["The learned potential PET-OMat, first guess at the structure, which DFT may not use (64 atoms): 9 s on 4 vCPUs (Intel Xeon).", "PBEsol single point, 2 runs (64 atoms): 21 s (50 k-points, light settings) and 72 s (16 k-points, spin-polarised) on 4 vCPUs (AMD EPYC).", "PBEsol single point, 94 runs (spin-polarised): from 19 s (64 atoms, 50 k-points, light settings) to 9.2 min (128 atoms, 162 k-points) on 16 vCPUs, summing to 1.7 h.", "PBEsol relaxation, 8 runs (spin-polarised): from 56 s (64 atoms, 243 k-points, 2 steps) to 15 min (64 atoms, 98 k-points, 17 steps) on 16 vCPUs, summing to 44 min.", "PBEsol single point, 12 runs (64 atoms, spin-polarised, light settings): from 2.5 min to 27 min (both of those: 50 k-points) on 32 vCPUs, summing to 1.9 h.", "PBEsol single point, 6 runs (64 atoms, spin-polarised): from 70 s (50 k-points, light settings) to 2.9 h (168 k-points) on 16 vCPUs, summing to 3.1 h.", "PBEsol single point, with its SCF unconverged, 5 runs (64 atoms, spin-polarised, light settings): from 3.2 min (54 k-points) to 13 min (50 k-points) on 16 vCPUs, summing to 40 min.", "PBEsol relaxation (64 atoms, 98 k-points, spin-polarised, 17 steps): 30 min on 16 vCPUs (Intel Xeon).", "PBEsol relaxation, 2 runs (64 atoms, 98 k-points, spin-polarised): 20 min (2 steps) and 17 h (22 steps) on 32 vCPUs (AMD EPYC).", "PBEsol relaxation, with its SCF unconverged, 2 runs (64 atoms, 98 k-points, spin-polarised): 9.2 min and 3.1 h (8 steps) on 16 vCPUs.", "PBEsol single point with band energies, 2 runs (64 atoms, 243 k-points, spin-polarised): 75 s (bands at 19 k-points) and 1.8 min (bands at 52 k-points) on 16 vCPUs (AMD EPYC).", "Together these used 778 vCPU-hours."]}}